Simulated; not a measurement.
{"material": "amorphous SiO₂/largely crystalline HfO₂ with an oxide layer of 75% Mg and 25% Sr", "family": "dipole layers between amorphous silica and largely crystalline hafnia", "design": {"dopant": "Sr", "codopant": "Mg", "share": 75}, "added_cations_1e14_per_cm2": {"Mg": 5.44, "Sr": 1.81}, "method": "Learned potentials made this structure. NEP89 quenched the two films, and PET-MAD relaxed them, and then, with every mass set to 25 u, melted the middle of the stack at 5000 K, held it at 3200 K for 4.5 ps, cooled it to 1400 K in 9 ps and then to 100 K, and relaxed it. r²SCAN at 500 eV (PAW, Γ point, dipole correction) then relaxed it for up to 12 steps, towards 0.12 eV/Å. Atoms tagged 0 stayed where the potentials put them, and those tagged 2 moved as one body. The undoped stacks' and crystalline oxides' values were calculated beforehand in the DFT code, with the same PAW files. A threshold shift is the vacuum step of a blank, which is the same stack with a layer of HfO₂, less this stack's.", "check_against_measurements": "This method missed its check: for six elements, differences between mean shifts were 0.32 V off, where 0.25 was allowed and predicting no change gives 0.44. That supports a large change's direction, and not its size. The other quantities are unchecked. Measured with Sr alone, in other stacks: the most negative of five caps of unknown dose (Kirsch et al., Applied Physics Letters, 2008), whose shifts were 0.25 to 0.6 V in size (Sivasubramani et al., VLSI Symposium 2007).", "limits": "There is no silicon channel, gate metal or fixed charge, and the layer was put at the interface by hand. The potentials have no explicit long-range electrostatics. PET-MAD's energies favour large dipoles more than r²SCAN's do, so it probably exaggerates differences between layers. The slab's free faces can set its gap. The melt's height is fixed by an assumed volume for each oxide, which the added thickness mostly repeats.", "note": "This is one small glass. Its step scatters from glass to glass by 0.6 to 1.2 V, depending on the layer, so only the mean of many is a prediction. A state's shares are as the DFT code divides it among the atoms, and another division would give other shares.", "zero_of_the_shifts": "The blank only adds HfO₂ to HfO₂, which should shift nothing, yet its vacuum step lies 0.26 ± 0.05 V from that of the stack with no layer, for an unknown cause. So the zero of these shifts is unsure by about that much, and those from the blank were mostly more negative than the measured ones.", "threshold_shift_of_all_cells_V": {"mean": -0.595, "standard_error": 0.08, "cells": 128, "mean_from_the_stack_with_no_layer": -0.33}, "r2SCAN": {"vacuum_step_hafnia_less_silica_eV": -0.293, "slab_gap_eV": 4.074, "highest_filled_state_shares": {"O": 0.95, "Si": 0.0, "Hf": 0.04, "Mg": 0.0, "Sr": 0.0}, "lowest_empty_state_shares": {"O": 0.59, "Si": 0.08, "Hf": 0.21, "Mg": 0.1, "Sr": 0.02}, "threshold_shift_V": -1.367, "largest_force_left_eV_per_angstrom": 0.063, "dopants": {"Mg": {"effective_coordination_number": 4.04, "oxygen_bond_angstrom": 2.014, "share_of_its_oxygens_on_Si": 0.58, "share_of_its_oxygens_on_Hf": 0.58}, "Sr": {"effective_coordination_number": 6.33, "oxygen_bond_angstrom": 2.57, "share_of_its_oxygens_on_Si": 0.43, "share_of_its_oxygens_on_Hf": 0.79}}, "Si_O_Si_bridges": 40, "oxygens_on_one_Si": 16, "O_O_bonds": 0}, "structure_from_the_learned_potentials": {"cell_angstrom": [10.5, 10.5, 28.0], "elements": "O O O O O O Si O O O O Si O Si O O O O O O Si Si O O O Si O O Si Si O O Si O O O Si Si O O O Si O Si O Si O O O O O Si Si Si O O Si Si O Si O Si O Si O O O Si O O O Si O Hf Hf O O Hf O Hf Hf O O Hf O O Hf O O O O O Hf Hf Hf O O O O O O Hf O Hf O O O Hf O Hf O Hf Hf Hf O O Hf O O O O O O Hf O O O O O O O O Hf O O O Hf Hf O O Hf Hf O O Mg O Sr O Sr O O O Mg Mg Mg Mg O Mg O O", "tags": "0111001010010010101010111001010000101100101101000110011100100100110111011222112211222222211111112221222212221112211111212111122211211221212221111111111111111111", "positions_angstrom": [[5.513, 0.102, 5.486], [9.855, 0.647, 9.849], [10.416, 7.045, 13.09], [6.107, 7.157, 10.4], [1.048, 9.253, 6.249], [4.401, 6.578, 8.374], [4.367, 3.474, 9.625], [0.268, 1.223, 5.444], [5.63, 1.11, 14.573], [9.171, 1.807, 7.431], [7.974, 6.078, 5.316], [9.552, 4.314, 16.277], [6.774, 4.021, 6.295], [9.333, 6.546, 8.058], [6.6, 0.299, 9.913], [2.059, 8.61, 8.563], [9.909, 9.326, 11.668], [5.366, 3.629, 8.376], [9.352, 6.156, 9.607], [2.837, 3.448, 8.936], [5.028, 7.749, 9.336], [8.251, 4.642, 6.095], [4.461, 4.68, 10.757], [6.166, 8.094, 13.02], [5.109, 3.338, 13.106], [6.03, 10.327, 8.5], [4.247, 4.987, 6.332], [5.406, 0.875, 17.433], [10.263, 1.562, 8.583], [2.358, 8.661, 10.154], [8.074, 7.434, 7.503], [4.642, 2.486, 6.077], [9.298, 1.867, 5.81], [9.106, 3.44, 5.373], [3.1, 0.568, 12.952], [2.879, 0.58, 5.985], [6.619, 1.805, 10.557], [4.942, 4.781, 12.296], [4.71, 0.629, 7.959], [7.489, 8.835, 5.39], [2.319, 2.665, 11.364], [4.408, 0.924, 6.369], [0.964, 4.753, 10.886], [2.021, 1.685, 12.697], [7.22, 0.104, 7.446], [6.21, 2.155, 13.45], [5.75, 8.758, 8.262], [9.016, 5.047, 7.484], [2.831, 7.26, 6.428], [5.04, 2.241, 10.42], [1.716, 10.095, 10.579], [1.318, 0.357, 6.365], [1.547, 7.996, 7.155], [1.622, 3.503, 10.138], [1.747, 7.472, 10.96], [3.93, 5.481, 13.307], [7.268, 7.373, 6.07], [4.265, 6.544, 6.752], [6.826, 1.483, 12.151], [5.257, 3.793, 6.764], [1.049, 0.831, 7.902], [6.713, 7.109, 11.892], [5.643, 7.14, 6.11], [7.098, 10.354, 5.834], [7.271, 2.952, 14.375], [3.995, 8.62, 10.218], [0.276, 7.023, 7.438], [0.263, 0.066, 11.09], [8.301, 7.396, 11.868], [0.243, 2.998, 9.254], [8.124, 0.929, 5.172], [9.384, 8.27, 12.741], [2.041, 4.548, 19.116], [0.32, 1.936, 22.397], [0.32, 7.191, 22.395], [5.573, 3.089, 22.818], [8.216, 1.214, 16.88], [3.619, 4.015, 17.942], [9.074, 8.341, 22.82], [9.071, 9.776, 21.291], [0.445, 9.164, 18.468], [7.272, 9.22, 16.337], [2.065, 8.338, 22.821], [7.32, 7.192, 22.4], [7.32, 0.687, 20.81], [3.819, 0.687, 20.808], [2.07, 4.525, 21.298], [5.57, 8.34, 22.828], [9.07, 5.898, 22.769], [5.318, 3.632, 16.534], [4.508, 8.494, 15.096], [10.448, 0.918, 14.845], [10.116, 7.072, 15.253], [6.473, 7.882, 14.987], [6.503, 2.006, 16.288], [1.901, 2.63, 14.073], [7.324, 3.413, 21.004], [3.82, 5.938, 20.813], [0.323, 5.93, 20.816], [7.233, 7.031, 18.092], [0.322, 3.404, 21.006], [3.82, 7.189, 22.4], [5.567, 0.649, 22.765], [2.069, 9.774, 21.29], [0.075, 3.195, 16.836], [0.32, 8.654, 20.997], [2.073, 5.896, 22.77], [5.572, 4.529, 21.294], [9.021, 9.578, 19.092], [3.593, 0.159, 17.84], [7.685, 2.874, 10.046], [5.57, 9.777, 21.296], [9.074, 4.527, 21.297], [6.343, 5.348, 17.574], [5.558, 6.155, 15.664], [2.104, 10.002, 19.202], [0.374, 5.544, 18.76], [2.85, 0.324, 15.965], [2.068, 3.086, 22.826], [9.265, 4.479, 19.208], [3.82, 3.412, 21.009], [5.49, 4.271, 19.021], [1.134, 7.345, 18.602], [7.195, 8.931, 18.352], [5.423, 9.24, 19.136], [9.069, 0.646, 22.764], [3.821, 8.66, 21.011], [0.32, 0.68, 20.812], [7.945, 4.136, 16.63], [10.026, 5.777, 16.904], [7.319, 5.939, 20.816], [0.516, 1.175, 12.225], [9.308, 10.317, 15.91], [9.07, 3.088, 22.823], [5.568, 5.898, 22.768], [10.077, 8.555, 16.638], [7.32, 1.943, 22.393], [1.382, 1.743, 15.931], [7.319, 8.66, 21.009], [2.069, 0.644, 22.762], [3.819, 1.939, 22.394], [3.46, 7.121, 16.182], [0.306, 0.413, 17.32], [3.346, 8.594, 17.504], [8.992, 4.132, 9.48], [8.058, 6.623, 14.9], [9.561, 2.011, 18.876], [9.055, 8.917, 14.195], [1.568, 5.052, 13.432], [1.632, 7.008, 15.276], [6.466, 5.505, 12.41], [2.993, 4.849, 16.207], [4.481, 4.507, 14.972], [3.976, 7.636, 19.198], [3.99, 10.307, 14.435], [7.85, 4.822, 14.208], [9.804, 4.697, 14.701], [0.18, 6.51, 10.977], [4.379, 6.201, 17.893], [2.808, 2.172, 17.688]]}, "structure_after_r2SCAN": {"cell_angstrom": [10.5, 10.5, 28.0], "elements": "O O O O O O Si O O O O Si O Si O O O O O O Si Si O O O Si O O Si Si O O Si O O O Si Si O O O Si O Si O Si O O O O O Si Si Si O O Si Si O Si O Si O Si O O O Si O O O Si O Hf Hf O O Hf O Hf Hf O O Hf O O Hf O O O O O Hf Hf Hf O O O O O O Hf O Hf O O O Hf O Hf O Hf Hf Hf O O Hf O O O O O O Hf O O O O O O O O Hf O O O Hf Hf O O Hf Hf O O Mg O Sr O Sr O O O Mg Mg Mg Mg O Mg O O", "tags": "0111001010010010101010111001010000101100101101000110011100100100110111011222112211222222211111112221222212221112211111212111122211211221212221111111111111111111", "positions_angstrom": [[5.513, 0.102, 5.486], [9.789, 0.642, 9.809], [10.155, 6.923, 12.883], [5.907, 7.101, 10.447], [1.048, 9.253, 6.249], [4.401, 6.578, 8.374], [4.351, 3.482, 9.611], [0.268, 1.223, 5.444], [5.286, 1.116, 14.525], [9.171, 1.807, 7.431], [7.974, 6.078, 5.316], [9.142, 4.346, 16.169], [6.774, 4.021, 6.295], [9.333, 6.546, 8.058], [6.6, 0.321, 9.904], [2.059, 8.61, 8.563], [9.875, 9.177, 11.444], [5.366, 3.629, 8.376], [9.367, 6.186, 9.615], [2.837, 3.448, 8.936], [4.976, 7.781, 9.325], [8.251, 4.642, 6.095], [4.34, 4.687, 10.724], [5.786, 8.048, 13.088], [4.851, 3.301, 13.031], [6.03, 10.327, 8.5], [4.247, 4.987, 6.332], [5.191, 0.587, 17.283], [10.263, 1.562, 8.583], [2.374, 8.735, 10.148], [8.074, 7.434, 7.503], [4.642, 2.486, 6.077], [9.298, 1.867, 5.81], [9.106, 3.44, 5.373], [2.944, 0.498, 12.9], [2.879, 0.58, 5.985], [6.577, 1.81, 10.578], [4.69, 4.777, 12.293], [4.71, 0.629, 7.959], [7.489, 8.835, 5.39], [2.172, 2.588, 11.34], [4.408, 0.924, 6.369], [0.968, 4.766, 10.834], [1.866, 1.612, 12.67], [7.22, 0.104, 7.446], [5.927, 2.115, 13.408], [5.75, 8.758, 8.262], [9.016, 5.047, 7.484], [2.831, 7.26, 6.428], [5.001, 2.245, 10.404], [1.661, 10.147, 10.512], [1.318, 0.357, 6.365], [1.547, 7.996, 7.155], [1.607, 3.493, 10.113], [1.849, 7.533, 10.994], [3.599, 5.402, 13.264], [7.268, 7.373, 6.07], [4.265, 6.544, 6.752], [6.678, 1.457, 12.175], [5.257, 3.793, 6.764], [1.049, 0.831, 7.902], [6.435, 7.133, 11.966], [5.643, 7.14, 6.11], [7.098, 10.354, 5.834], [6.943, 2.923, 14.375], [4.002, 8.773, 10.147], [0.276, 7.023, 7.438], [0.183, 0.01, 11.027], [7.971, 7.557, 11.835], [0.225, 2.999, 9.241], [8.124, 0.929, 5.172], [9.23, 8.239, 12.571], [1.513, 4.529, 18.97], [-0.259, 1.946, 22.236], [-0.258, 7.201, 22.234], [4.994, 3.099, 22.657], [7.834, 1.208, 16.86], [3.188, 3.991, 17.908], [8.495, 8.351, 22.659], [8.492, 9.786, 21.13], [-0.114, 9.158, 18.353], [6.991, 9.442, 15.924], [1.486, 8.349, 22.66], [6.741, 7.202, 22.239], [6.741, 0.697, 20.649], [3.24, 0.697, 20.647], [1.491, 4.535, 21.137], [4.992, 8.35, 22.666], [8.492, 5.908, 22.608], [4.917, 3.557, 16.562], [4.161, 8.446, 15.13], [10.078, 1.109, 14.777], [9.774, 7.115, 15.1], [6.111, 7.812, 15.071], [6.161, 2.023, 16.208], [1.73, 2.553, 14.041], [6.745, 3.423, 20.843], [3.241, 5.948, 20.652], [-0.256, 5.94, 20.654], [6.38, 7.462, 17.471], [-0.257, 3.414, 20.845], [3.241, 7.199, 22.238], [4.988, 0.659, 22.604], [1.49, 9.784, 21.129], [-0.3, 3.286, 16.792], [-0.259, 8.664, 20.836], [1.494, 5.906, 22.609], [4.993, 4.539, 21.133], [8.41, 9.613, 18.869], [3.185, 0.048, 17.844], [7.662, 2.894, 10.133], [4.991, 9.787, 21.135], [8.495, 4.537, 21.136], [5.897, 5.45, 17.493], [5.201, 5.975, 15.562], [1.577, 9.973, 19.055], [-0.145, 5.537, 18.615], [2.492, 0.311, 15.932], [1.489, 3.096, 22.665], [8.681, 4.545, 19.037], [3.242, 3.422, 20.848], [5.02, 4.328, 18.944], [0.592, 7.344, 18.515], [6.525, 9.44, 17.96], [4.782, 9.328, 18.987], [8.49, 0.656, 22.603], [3.242, 8.67, 20.85], [-0.259, 0.69, 20.651], [7.524, 4.206, 16.509], [9.563, 5.842, 16.757], [6.74, 5.949, 20.655], [0.366, 1.063, 12.223], [8.982, 10.373, 15.742], [8.492, 3.098, 22.662], [4.99, 5.908, 22.607], [9.72, 8.591, 16.484], [6.742, 1.953, 22.232], [1.058, 1.757, 15.91], [6.74, 8.671, 20.848], [1.49, 0.654, 22.601], [3.24, 1.949, 22.233], [3.044, 7.066, 16.074], [-0.093, 0.438, 17.206], [2.8, 8.523, 17.388], [8.989, 4.154, 9.556], [7.751, 6.697, 14.724], [9.171, 2.056, 18.75], [9.092, 8.948, 14.018], [1.226, 4.926, 13.468], [1.268, 6.927, 15.141], [6.209, 5.508, 12.47], [2.564, 4.714, 16.11], [4.085, 4.369, 14.93], [3.396, 7.578, 19.086], [3.706, 10.268, 14.458], [7.437, 4.846, 14.174], [9.405, 4.654, 14.587], [0.289, 6.56, 10.913], [3.89, 6.159, 17.78], [2.49, 2.098, 17.7]]}, "run_times": ["melt and quench of 2 cells with the learned potential PET-MAD, 64 runs (160 atoms): 2,382 to 5,599 s each on 4 vCPUs (AMD EPYC, Intel Xeon).", "r²SCAN relaxation, 128 runs (160 atoms): 110 to 929 s each on 16 vCPUs (AMD EPYC, Intel Xeon).", "HSE06 single point, 4 runs (160 atoms): 426 to 671 s each on 16 vCPUs (AMD EPYC)."]}